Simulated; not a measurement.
{"formula": "PdSe2", "space_group": "Pbca", "property": "orbital make-up of the electronic states", "method": {"name": "r²SCAN+rVV10, with Löwdin's projections of the states", "program": "our DFT code", "known_error": "In our tests on 61 crystals, our DFT code and VASP agreed within 0.05 eV on a centre and 1 point on a share nine times in ten, but another choice of orbitals often changes a share by 10 to 60% of itself, and typically moves a centre by 0.1 eV, or by 0.3 for an early metal's d and 0.7 for a metal's p."}, "notes": ["Our DFT code projects the states on free atoms' orbitals, made orthogonal by Löwdin's method, and our own script averages over energy, so counts and shares are approximate.", "A shell's centre is the mean energy of the middle 80% of its filled states, over all its element's atoms, and its marks are the means around their 10% and 90% points. Its count includes its share of the bonds, so a formally empty shell has one too.", "Energies are from the Fermi level, and states are counted down to −12 eV, or −17 for Se 4p. A shell may have gaps between its marks, so its centre is a mean and needn't be a level. Weight in a distant band can pull a mark far out, and the centre too.", "Densities of states are of both spins, and are converged to about 5%, except beside narrow peaks and in dips. Those at the Fermi level are averaged over about 0.1 eV, so beside a steep edge they take in its tail.", "The rest of the states lies in shells that aren't named, such as most elements' outer s, or in no orbital, as between the atoms. Most metals' empty p shells aren't projected on, so their neighbours' counts and shares take in part of that weight.", "These states are calculated without spin–orbit coupling, which would split Se 4p.", "The remaining notes are on the crystal's structure and ground state.", "A real form can lie above another if it is made at high pressure or temperature. DFT can also misrank two forms, as r²SCAN puts rutile above anatase, and hcp Co above bcc."], "caution": "The crystal's structure or ground state is in some doubt; see the notes after the results.", "structure": {"cell": {"a": 5.772, "b": 5.898, "c": 7.707}, "sites": [["Pd", "4a", 0, 0, 0], ["Se", "8c", 0.1116, 0.1186, 0.4063]], "relaxed_in": "r²SCAN+rVV10", "starting_structure": "a measured one from the Crystallography Open Database"}, "values": {"filled_shells": {"Pd 4d": {"electrons_per_atom": 9.0, "centre_eV": -3.42, "lower_mark_eV": -5.7, "upper_mark_eV": -1.8}, "Se 4p": {"electrons_per_atom": 4.2, "centre_eV": -4.38, "lower_mark_eV": -7.0, "upper_mark_eV": -1.6}}, "states_at_the_fermi_level_per_eV_per_atom": 0.042, "mean_states_per_eV_per_atom_in_ranges_from_the_fermi_level": {"−1.5 to 0 eV": 0.35, "−0.3 to 0 eV": 0.05, "0 to 0.3 eV": 0.081, "0 to 1.5 eV": 0.52}, "shares_at_the_fermi_level_percent": {"Se 4p": 54, "Pd 4d": 36, "the rest": 10}, "states_at_the_fermi_level_per_eV_per_atom_of_its_element": {"Pd 4d": 0.045, "Se 4p": 0.034}}, "ground_state": {"method": "r²SCAN+rVV10", "program": "our DFT code", "energy_above_hull_meV_per_atom": 9, "magnetic_order": "none"}, "notes_on_the_results": {"notes": ["Within 1.5 eV of the Fermi level the density of states, per eV and atom and averaged over about 0.1 eV, is highest (1.04) at +0.55 eV. It stays above half of that from +0.38 to +0.97 eV. Within 1.5 eV of the Fermi level it is lowest (0.032) at −0.05 eV.", "The remaining notes are on the crystal's structure and ground state.", "The crystal lies 9 meV per atom above another structure of this formula, one built by analogy with a form of PtSe₂, in space group P-3m1.", "The ground state's bands, in r²SCAN+rVV10, touch or overlap only slightly, and that functional can close a real gap."]}, "run_times": {"this_property": ["Our DFT code, r²SCAN+rVV10 single point with density of states (12 atoms, 180 k-points, 1,188-point k-mesh for the density of states): 64 s on 16 vCPUs (AMD EPYC)."]}}